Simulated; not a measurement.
{"formula": "BaMg2Se3", "space_group": "Immm", "property": "effective masses", "method": {"name": "r²SCAN+rVV10 without spin–orbit coupling or phonons, as the bare bands' conductivity masses, averaged over each edge's carriers at 300 K", "program": "The DFT code and BoltzTraP2 26.3.1", "known_error": "In our tests against HSE06 with spin–orbit coupling, r²SCAN's mean masses were 8% off for the electrons of 12 semiconductors and 13% off for the holes of nine, which were mostly too light."}, "notes": ["A carrier's mass is the harmonic mean over directions.", "The distance to the next band is the least at one k-point, among the states within 0.1 eV of the edge.", "Coordinates of k are in the reciprocal axes of the conventional cell.", "The remaining notes are on the crystal's structure and ground state.", "The gap in r²SCAN+rVV10 is typically 20 to 30% too narrow, by our tests."], "values": {"electron_mass_mₑ": 0.44, "electron_masses_by_direction_mₑ": {"along a": 0.36, "along c": 0.42, "along b": 0.59}, "electron_density_of_states_mass_mₑ": 0.44, "effective_density_of_conduction_states_at_300_K_per_cm3": 7.2e+18, "conduction_bottom_at": "zone-boundary point k = (0, 0, 1)", "distance_to_the_next_conduction_band_eV": 1.0, "hole_mass_mₑ": 0.49, "hole_masses_by_direction_mₑ": {"along b": 0.26, "along c": 0.64, "along a": 1.2}, "hole_density_of_states_mass_mₑ": 0.56, "effective_density_of_valence_states_at_300_K_per_cm3": 1e+19, "valence_top_at": "Γ", "distance_to_the_next_valence_band_eV": 0.25}, "structure": {"cell": {"a": 4.222, "b": 5.46, "c": 13.593}, "sites": [["Ba", "2a", 0, 0, 0], ["Mg", "4i", 0, 0, 0.31], ["Se", "2c", 0.5, 0.5, 0], ["Se", "4j", 0.5, 0, 0.1963]], "relaxed_in": "r²SCAN+rVV10", "starting_structure": "a calculated one from the Alexandria database"}, "ground_state": {"method": "r²SCAN+rVV10", "program": "dft", "energy_above_hull_meV_per_atom": 34, "magnetic_order": "none"}, "run_times": {"this_property": ["r²SCAN+rVV10 single point with band energies (6 atoms, 72 k-points, bands at 65 k-points): 12 s on 4 vCPUs (AMD EPYC).", "r²SCAN+rVV10 single point with band energies, 5 runs (6 atoms, 72 k-points): from 5 s (bands at 255 k-points) to 11 s (bands at 162 k-points) on 16 vCPUs (AMD EPYC), summing to 39 s.", "BoltzTraP2, band interpolation and Boltzmann transport (6 atoms, 3 bands, 679 irreducible k-points): 24 s on 4 vCPUs (Intel Xeon).", "Together these used 13 vCPU-minutes."]}}